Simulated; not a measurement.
{"material": "Pm-3m TmMg(110) on Pmmn Ag₃Sn(100)", "family": "joints between two conductors", "design": {"substrate": "Ag3Sn", "film": "TmMg", "fit": 1}, "method": "One abrupt interface between two stoichiometric slabs in vacuum, at 0 K, with the film strained to the substrate. Indices are on the axes of each space group's standard setting. Each crystal was relaxed beforehand in r²SCAN+rVV10 in VASP. The learned potential PET-MAD ranked its faces and endings, and with D3 chose the arrangement, and but for magnetic metals and some other magnets set the film's thinning and inner displacements and each slab's far face, which DFT holds as they are. r²SCAN+rVV10 in our DFT code (PAW, 480 eV, dipole correction) relaxed up to 6 Å on each side of the interface, and the same atoms of each slab alone, for up to three pairs of endings. The values are those of the pair with the highest work of separation less the cost of its two cuts, which is the potential's less what the bare slabs gain in DFT.", "check_against_measurements": {"summary": "The works were compared with published values for 30 pairs. The 6 pairs of solid elements, whose values rest on estimated surface energies, were 0.27 J/m² off (root mean square), but the 24 of a metal on a carbide, nitride or boride, mostly measured as liquid drops and then raised by 28% (the median by which the solid metals' calculated surface energies exceed their liquids' measured surface tensions), were 1.3 J/m² too high on average, and their differences hardly beat predicting none (1.15 against 1.26 J/m²). The work functions of 41 faces, nearly all of elements, were 0.31 eV off, and 0.11 eV too low on average. Works between other compounds, and the distance, are unchecked. About a fifth of the library was added after this comparison: most of its magnets, ordered alloys and semimetals, every crystal of over 24 atoms, and those with Pr, Nd or a noble gas.", "properties": {"work of separation": {"bar": "missed, with an error in a change of 1.18 J/m², against a bar of 0.45 and 1.44 for predicting no change", "least_change_taken_as_resolved": "1.45 J/m²"}, "contact potential": {"bar": "missed, with an error in a change of 0.41 eV, against a bar of 0.30 and 0.82 for predicting no change", "least_change_taken_as_resolved": "0.45 eV"}}}, "warnings": ["The 4f electrons of Tm are held in the core, as for a trivalent atom, by pslibrary's PAW files with an added f projector that was set by agreement with VASP.", "Nothing tests how far the two crystals would react in time, or whether this interface could be grown. Other faces, endings or oxygen contents can give very different values."], "caution": "Some of these results are doubtful; see the notes after them.", "substrate": {"formula": "Ag3Sn", "space_group": "Pmmn", "lattice_lengths_A": [4.764, 6.022, 5.165], "face": "(100)", "cells_in_the_ending": 1, "outer_planes_before_relaxing": "Ag₃Sn, Ag₃Sn at 2.4 Å", "on_the_relaxed_bare_face": "each element's outermost atom lies at a depth of 0.0 Å for Sn and 0.2 Å for Ag", "bare_work_function_eV": 4.61}, "film": {"formula": "TmMg", "space_group": "Pm-3m", "lattice_lengths_A": [3.736, 3.736, 3.736], "face": "(110)", "cells_in_the_ending": 1, "outer_planes_before_relaxing": "TmMg, TmMg at 2.6 Å", "on_the_relaxed_bare_face": "each element's outermost atom lies at a depth of 0.0 Å for Mg and 0.5 Å for Tm", "note": "The lattice lengths are the unstrained crystal's, and the bare levels the strained film's.", "bare_work_function_eV": 3.94}, "fit": "5 cells of TmMg(110) on 3 of Ag₃Sn(100), with [1-10] along [001], in 93.3 Å² and 110 atoms; the film is strained by −2.2% and −3.3% in the plane and +1.5% along its normal", "values": {"work_of_separation_J_per_m2": 2.25, "shortest_distance_across_A": 2.81, "contact_potential_eV": -0.67}, "standard_errors": {}, "definitions": {"work_of_separation_J_per_m2": "The energy to part the interface into two relaxed slabs, with the film still strained.", "shortest_distance_across_A": "The shortest distance between an atom of the substrate and one of the film.", "contact_potential_eV": "The film's work function less the substrate's, on the bare faces that join."}, "search": ["the learned potential PET-MAD, with D3's dispersion, relaxed 32 placings, and has a work of separation of 2.36 J/m² for this one", "Ag₃Sn ends, before relaxing and in one cell of its face, in Ag₃Sn, Ag₃Sn at 2.4 Å", "TmMg ends, before relaxing and in one cell of its face, in TmMg, TmMg at 2.6 Å", "the potential has no spin, and was given Y in place of Tm"], "other_endings": [], "bonding": "shortest distance across 2.81 Å (Mg–Ag, the film's atom first); contacts within 1.17 times their covalent radii and 0.7 Å of both atoms' shortest: Mg–Ag 11.8 per nm² at 2.81–3.26 Å, Tm–Ag 12.9 per nm² at 2.97–3.49 Å, Mg–Sn 4.3 per nm² at 3.00–3.18 Å, Tm–Sn 5.4 per nm² at 3.04–3.52 Å", "structure": {"cell_A": [[5.165, 0.0, 0.0], [0.0, 18.065, 0.0], [0.0, 0.0, 38.4]], "symbols": "Ag Ag Ag Sn Ag Ag Ag Sn Ag Ag Ag Sn Ag Ag Ag Sn Ag Ag Ag Sn Ag Ag Ag Sn Ag Ag Ag Sn Ag Ag Ag Sn Ag Ag Ag Sn Ag Ag Ag Sn Ag Ag Ag Sn Ag Ag Ag Sn Ag Ag Ag Sn Ag Ag Ag Sn Ag Ag Ag Sn Tm Mg Tm Mg Tm Mg Tm Mg Tm Mg Tm Mg Tm Mg Tm Mg Tm Mg Tm Mg Tm Mg Tm Mg Tm Mg Tm Mg Tm Mg Tm Mg Tm Mg Tm Mg Tm Mg Tm Mg Tm Mg Tm Mg Tm Mg Tm Mg Tm Mg", "substrate_atoms": 60, "positions_from_the_learned_potential_A": [[0.9, 3.01, 7.8], [3.45, 4.54, 7.81], [3.45, 1.49, 7.81], [0.9, 0.0, 7.56], [4.31, 0.0, 10.16], [1.71, 4.56, 10.15], [1.71, 1.46, 10.15], [4.27, 3.01, 10.17], [0.89, 3.01, 12.56], [3.42, 4.52, 12.56], [3.42, 1.51, 12.56], [0.87, 0.0, 12.56], [4.17, 18.01, 14.98], [1.79, 4.53, 14.92], [1.71, 1.47, 14.96], [4.3, 2.97, 14.92], [1.06, 3.11, 17.31], [3.83, 4.49, 17.35], [3.35, 1.6, 17.39], [0.66, 0.15, 17.36], [0.9, 9.03, 7.8], [3.45, 10.56, 7.81], [3.45, 7.51, 7.81], [0.9, 6.02, 7.56], [4.31, 6.02, 10.16], [1.71, 10.58, 10.15], [1.71, 7.48, 10.15], [4.27, 9.03, 10.17], [0.89, 9.03, 12.56], [3.42, 10.54, 12.56], [3.42, 7.53, 12.56], [0.87, 6.02, 12.56], [4.36, 6.02, 14.93], [1.74, 10.56, 14.94], [1.81, 7.5, 14.92], [4.33, 9.05, 14.92], [1.2, 8.93, 17.32], [3.47, 10.47, 17.35], [3.92, 7.57, 17.39], [1.42, 6.02, 17.36], [0.9, 15.05, 7.8], [3.45, 16.58, 7.81], [3.45, 13.53, 7.81], [0.9, 12.05, 7.56], [4.31, 12.04, 10.16], [1.71, 16.6, 10.15], [1.71, 13.51, 10.15], [4.27, 15.06, 10.17], [0.89, 15.05, 12.56], [3.42, 16.56, 12.56], [3.42, 13.55, 12.56], [0.87, 12.04, 12.56], [4.21, 12.09, 14.96], [1.57, 16.56, 15.02], [1.59, 13.55, 15.0], [4.1, 15.06, 14.99], [0.53, 15.0, 17.45], [3.11, 16.54, 17.49], [3.16, 13.53, 17.45], [0.75, 11.87, 17.33], [4.98, 13.15, 30.65], [2.4, 14.96, 30.84], [2.4, 13.14, 28.09], [4.99, 14.95, 27.97], [4.98, 13.15, 25.3], [2.4, 14.95, 25.3], [2.41, 13.16, 22.55], [5.0, 14.96, 22.68], [5.02, 13.19, 19.98], [2.42, 14.97, 19.75], [4.98, 16.76, 30.65], [2.4, 0.5, 30.84], [2.4, 16.76, 28.09], [4.99, 0.5, 27.97], [4.98, 16.76, 25.3], [2.4, 0.5, 25.3], [2.42, 16.75, 22.55], [5.0, 0.5, 22.66], [5.03, 16.73, 19.98], [2.43, 0.43, 19.78], [4.98, 2.31, 30.65], [2.4, 4.12, 30.84], [2.4, 2.31, 28.09], [4.99, 4.11, 27.97], [4.98, 2.31, 25.3], [2.4, 4.11, 25.3], [2.41, 2.3, 22.52], [4.98, 4.1, 22.64], [4.99, 2.24, 19.93], [2.39, 4.04, 19.69], [4.98, 5.92, 30.65], [2.4, 7.73, 30.84], [2.4, 5.92, 28.09], [4.99, 7.73, 27.97], [4.98, 5.92, 25.3], [2.4, 7.73, 25.3], [2.39, 5.91, 22.52], [4.98, 7.74, 22.62], [4.92, 5.91, 19.94], [2.38, 7.79, 19.74], [4.98, 9.54, 30.65], [2.4, 11.34, 30.84], [2.4, 9.53, 28.09], [4.99, 11.34, 27.97], [4.98, 9.53, 25.3], [2.4, 11.34, 25.3], [2.4, 9.54, 22.52], [5.0, 11.34, 22.65], [4.97, 9.59, 19.92], [2.41, 11.4, 19.78]], "relaxed_positions_A": [[0.9, 3.01, 7.8], [3.45, 4.54, 7.81], [3.45, 1.49, 7.81], [0.9, 0.0, 7.56], [4.31, 0.0, 10.16], [1.71, 4.56, 10.15], [1.71, 1.46, 10.15], [4.27, 3.01, 10.17], [0.89, 3.01, 12.56], [3.42, 4.52, 12.56], [3.42, 1.51, 12.56], [0.87, 0.0, 12.56], [4.17, 18.02, 14.98], [1.8, 4.53, 14.95], [1.7, 1.47, 14.97], [4.3, 2.98, 14.92], [1.11, 3.08, 17.35], [3.87, 4.43, 17.41], [3.39, 1.52, 17.39], [0.69, 0.12, 17.38], [0.9, 9.03, 7.8], [3.45, 10.56, 7.81], [3.45, 7.51, 7.81], [0.9, 6.02, 7.56], [4.31, 6.02, 10.16], [1.71, 10.58, 10.15], [1.71, 7.48, 10.15], [4.27, 9.03, 10.17], [0.89, 9.03, 12.56], [3.42, 10.54, 12.56], [3.42, 7.53, 12.56], [0.87, 6.02, 12.56], [4.35, 6.01, 14.99], [1.73, 10.56, 14.96], [1.81, 7.49, 14.94], [4.32, 9.04, 14.94], [1.2, 8.94, 17.36], [3.46, 10.52, 17.37], [3.93, 7.59, 17.44], [1.51, 6.01, 17.42], [0.9, 15.05, 7.8], [3.45, 16.58, 7.81], [3.45, 13.53, 7.81], [0.9, 12.05, 7.56], [4.31, 12.04, 10.16], [1.71, 16.6, 10.15], [1.71, 13.51, 10.15], [4.27, 15.06, 10.17], [0.89, 15.05, 12.56], [3.42, 16.56, 12.56], [3.42, 13.55, 12.56], [0.87, 12.04, 12.56], [4.2, 12.08, 14.97], [1.59, 16.54, 15.05], [1.61, 13.56, 15.03], [4.12, 15.05, 15.0], [0.55, 15.02, 17.52], [3.15, 16.52, 17.52], [3.19, 13.56, 17.49], [0.76, 11.89, 17.37], [4.99, 13.17, 30.53], [2.41, 14.98, 30.72], [2.41, 13.17, 27.97], [5.0, 14.97, 27.85], [4.99, 13.17, 25.18], [2.41, 14.97, 25.18], [2.4, 13.18, 22.5], [4.99, 14.98, 22.6], [5.01, 13.22, 19.97], [2.42, 14.99, 19.8], [4.99, 16.78, 30.53], [2.41, 0.53, 30.72], [2.41, 16.78, 27.97], [5.0, 0.52, 27.85], [4.99, 16.78, 25.18], [2.41, 0.52, 25.18], [2.4, 16.78, 22.5], [4.99, 0.52, 22.57], [5.02, 16.75, 19.98], [2.41, 0.46, 19.82], [4.99, 2.33, 30.53], [2.41, 4.14, 30.72], [2.41, 2.33, 27.97], [5.0, 4.14, 27.85], [4.99, 2.33, 25.18], [2.41, 4.14, 25.18], [2.4, 2.31, 22.48], [4.98, 4.12, 22.53], [4.99, 2.25, 19.9], [2.38, 4.05, 19.76], [4.99, 5.95, 30.53], [2.41, 7.75, 30.72], [2.41, 5.94, 27.97], [5.0, 7.75, 27.85], [4.99, 5.94, 25.18], [2.41, 7.75, 25.18], [2.39, 5.94, 22.49], [4.98, 7.76, 22.53], [4.92, 5.94, 19.89], [2.38, 7.83, 19.79], [4.99, 9.56, 30.53], [2.41, 11.37, 30.72], [2.41, 9.55, 27.97], [5.0, 11.36, 27.85], [4.99, 9.56, 25.18], [2.41, 11.36, 25.18], [2.4, 9.57, 22.49], [4.99, 11.37, 22.56], [4.97, 9.64, 19.89], [2.4, 11.43, 19.83]], "largest_force_eV_per_A": 0.028}, "notes_on_the_results": {"known_limit": "Where our DFT code holds a lanthanide's 4f shell in the core, it uses pslibrary's PAW files with an added f projector. That projector was set by agreement with VASP, so a repeat in VASP isn't wholly independent. "}, "run_times": ["structure search with the learned potential PET-MAD and D3 (110 atoms): 84 s on 16 vCPUs (Intel Xeon).", "r²SCAN+rVV10 relaxation of a slab in our DFT code, 3 runs (50 to 110 atoms): 136 to 564 s each on 16 vCPUs (AMD EPYC, Intel Xeon).", "r²SCAN+rVV10 single point of a slab in our DFT code, 3 runs (50 to 110 atoms): 42 to 245 s each on 16 vCPUs (AMD EPYC)."]}